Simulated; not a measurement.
{"formula": "ZrTi3Zn", "space_group": "P-1", "property": "Bader charges", "method": {"name": "r²SCAN, with Bader's analysis of the density", "program": "our DFT code", "known_error": "In our tests on over 100 crystals, our DFT code's and VASP's mean charges of an element differed by 0.01 e in the median, and by about 0.3 e at most, in perchlorates, where our DFT code's match a calculation with all the electrons."}, "notes": ["Sites are numbered by element in the order of the structure's list, and are given only where an element's atoms differ by 0.05 e or more.", "A Bader charge is not an oxidation state: in a salt it's usually smaller, and in an alloy it also counts how the atoms share the space.", "Our own script averages the atoms' charges, and gives any maximum of the density on a bond between two like atoms of a non-metal or metalloid to those atoms.", "Electrons between the atoms, as in an electride, count as an atom's unless the density has a maximum there."], "caution": "The crystal's structure or ground state is in some doubt; see the notes after the results.", "values": {"mean_charges_e": {"Zr": 0.64, "Ti": 0.18, "Zn": -1.17}, "charges_of_unlike_sites_e": {"Ti1": 0.34, "Ti2": 0.05, "Ti3": 0.15}, "mean_basin_volumes_Å3": {"Zr": 19.6, "Ti": 16.4, "Zn": 20.2}}, "structure": {"cell": {"a": 5.265, "b": 5.298, "c": 6.926, "alpha": 74.07, "beta": 73.59, "gamma": 86.78}, "sites": [["Zr", "2i", 0.4325, 0.1779, 0.1478], ["Ti", "2i", 0.1846, 0.8454, 0.596], ["Ti", "2i", 0.1855, 0.6107, 0.3007], ["Ti", "2i", 0.3376, 0.309, 0.6547], ["Zn", "1a", 0, 0, 0], ["Zn", "1c", 0, 0.5, 0]], "relaxed_in": "r²SCAN", "starting_structure": "a calculated one from the Alexandria database"}, "ground_state": {"method": "r²SCAN", "program": "our DFT code", "energy_above_hull_meV_per_atom": 74, "magnetic_order": "antiferromagnetic", "kind_of_order_is_decided_in_this_method": false}, "notes_on_the_results": {"notes": ["The remaining notes are on the crystal's structure and ground state.", "The magnetic order is undecided, since the lowest states are too close to rank with confidence. DFT often gives a metal weak moments that the real one lacks, so this one's may not be real."]}, "run_times": {"this_property": ["Our DFT code, r²SCAN single point with Bader charges (10 atoms, 560 k-points, spin-polarised): 3.7 min on 16 vCPUs (AMD EPYC)."]}}